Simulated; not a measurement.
{"formula": "BaPd2As2", "space_group": "P4/mmm", "property": "Raman spectrum", "method": {"name": "harmonic modes at Γ, from force constants by perturbation theory in r²SCAN", "program": "The DFT code, with our own scripts for the modes and their symmetries", "known_error": "In our tests on 8 metals, half of 23 measured Raman lines were met within 2.1%, but three were 13 to 15% off."}, "notes": ["Only a few kinds of bond are examined in naming a mode's motion, so it may also stretch others.", "The lines' areas aren't calculated.", "The k-points can move a metal's low modes far: in our tests a denser mesh raised one by half in one metal, and made a large imaginary one real in another."], "caution": "Some of these results are doubtful; see the notes after them.", "values": {"lines_allowed_by_symmetry": 2, "strongest_line_cm-1": null, "strongest_line_percent_of_area": null, "strongest_line_efficiency_1e-9_per_cm_per_sr": null, "total_efficiency_1e-9_per_cm_per_sr": null, "lines": [{"frequency_cm-1": 153, "symmetry": "Eg", "kinetic_energy_and_motion": "As 100%; stretches Pd–As"}, {"frequency_cm-1": 207, "symmetry": "A1g", "kinetic_energy_and_motion": "As 100%; stretches As–As and Pd–As"}], "optical_modes_by_where_symmetry_allows_them": {"Raman": "A1g + Eg", "infrared": "2A2u + 3Eu", "neither Raman nor infrared": "B2u"}}, "structure": {"cell": {"a": 4.376, "c": 5.822}, "sites": [["Ba", "1a", 0, 0, 0], ["Pd", "2e", 0, 0.5, 0.5], ["As", "2h", 0.5, 0.5, 0.2729]], "relaxed_in": "r²SCAN", "starting_structure": "a calculated one from the Materials Project"}, "ground_state": {"method": "r²SCAN", "program": "dft", "energy_above_hull_meV_per_atom": 0, "magnetic_order": "none"}, "notes_on_the_results": {"notes": ["In r²SCAN the crystal has no gap, so any laser would be in resonance.", "A separate calculation of its harmonic spectrum, by frozen waves, found no imaginary mode at its own wavevectors."]}, "run_times": {"this_property": ["r²SCAN DFPT Γ-point phonons with their ground state (5 atoms, 768 k-points): 12 min on 4 vCPUs (Intel Xeon 6975P-C)."]}}